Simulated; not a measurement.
{"series": "on β-Si₃N₄(0001) with 6.0 NH₂ and 6.0 NH per nm²: GaL₃ binds at N–H and loses L as HL", "what_changes": "the ligand L", "about": "These values are gathered from the members' own records, and the series may have further members that aren't given here. A pair of members is compared in the methods that have both. The methods disagree on it if two put it in opposite orders, each by more than any stated margin, and it's otherwise too close to tell if one is within that margin. Signs are counted likewise. A percentage is null where the mean size is within the margin. Agreement between methods doesn't show that they're right.", "quantities": [{"quantity": "the barrier from the lowest earlier minimum on the surface to the saddle, in eV", "methods_and_checks": ["Plane-wave PAW DFT on slabs in VASP 6.6.1, with no zero-point terms. A learned potential proposed the structures, r²SCAN+rVV10 converged them, and any other method is a single point on those. This sort of step missed our check against measurements. Against 4 measured apparent activation energies, of silanes with silica's OH and of water with Al–CH₃, with zero-point terms added, r²SCAN+rVV10 was off by 0.27 eV on average (31% of their mean size), and too low in 2. On the same structures the error was 0.26 eV (30%) in HSE06-D3(BJ), 0.28 eV (33%) in rev-vdW-DF2, 0.48 eV (56%) in RPBE. Of 5 differences over 0.3 eV between those cases, r²SCAN+rVV10 had the right sign in 3, and was off by 0.45 eV (55%) on average. One reference was measured in supercritical CO₂, and one is our slope through two measured rates. No barrier of a metal precursor, or on a nitride, was checked. As a rough test of energies, one molecule's ligand exchanges in r²SCAN+rVV10 released this share of a whole cycle's measured heat, which includes the film's condensation: 72% for Al₂O₃. These checks, and any counts of repeated searches, are from calculations in our DFT code, another code. On our DFT code's structures for 81 cases, VASP's barriers and energies differed from that code's by a mean 0.016 eV in r²SCAN+rVV10 (1.4% of their mean size), by 0.009 eV or less in HSE06-D3(BJ) and RPBE (under 1%), and by 0.031 eV in rev-vdW-DF2 (3%). In the 38 quickest of 64 cases that were repeated whole, r²SCAN+rVV10's values differed by a median 0.013 eV (1%). But three of those searches ended with another path or site, and had values up to fourfold, or 1.5 eV, apart. RPBE has no dispersion term, so can put a state that dispersion binds, as it does a large adsorbed molecule, far too high. The methods' agreement is therefore also counted without it. A value “on a cluster” is a hybrid's on the slab, corrected to the named method on a cluster that is cut from it, and so isn't independent of that hybrid's."], "members": [{"member": "Cl (monomer)", "note": "Its own record lists a doubt. Its saddle is very loose, or another motion's.", "r²SCAN+rVV10": 1.49, "HSE06-D3(BJ)": 1.53, "rev-vdW-DF2": 1.43, "RPBE": 1.51, "ωB97M-V on a cluster": 1.45}, {"member": "NMe₂ (monomer)", "r²SCAN+rVV10": 0.6, "HSE06-D3(BJ)": 0.6, "rev-vdW-DF2": 0.54, "RPBE": 0.61, "ωB97M-V on a cluster": 0.75}], "agreement": {"margin": 0.03, "all methods but RPBE and ωB97M-V on a cluster": {"on_each_member's_sign": {"agree": 2, "disagree": 0}, "on_each_pair's_order": {"agree": 1, "disagree": 0}}, "all methods": {"on_each_member's_sign": {"agree": 2, "disagree": 0}, "on_each_pair's_order": {"agree": 1, "disagree": 0}}, "HSE06-D3(BJ) against r²SCAN+rVV10": {"on_each_member's_sign": {"agree": 2, "disagree": 0}, "on_each_pair's_order": {"agree": 1, "disagree": 0}, "mean_difference": 0.02, "mean_absolute_difference_as_percent_of_the_mean_size": 1.9, "mean_absolute_difference_in_changes_between_members_as_percent_of_their_mean_size": 4.5}, "rev-vdW-DF2 against r²SCAN+rVV10": {"on_each_member's_sign": {"agree": 2, "disagree": 0}, "on_each_pair's_order": {"agree": 1, "disagree": 0}, "mean_difference": -0.06, "mean_absolute_difference_as_percent_of_the_mean_size": 5.7, "mean_absolute_difference_in_changes_between_members_as_percent_of_their_mean_size": 0.0}, "RPBE against r²SCAN+rVV10": {"on_each_member's_sign": {"agree": 2, "disagree": 0}, "on_each_pair's_order": {"agree": 1, "disagree": 0}, "mean_difference": 0.015, "mean_absolute_difference_as_percent_of_the_mean_size": 1.4, "mean_absolute_difference_in_changes_between_members_as_percent_of_their_mean_size": 1.1}, "ωB97M-V on a cluster against r²SCAN+rVV10": {"on_each_member's_sign": {"agree": 2, "disagree": 0}, "on_each_pair's_order": {"agree": 1, "disagree": 0}, "mean_difference": 0.055, "mean_absolute_difference_as_percent_of_the_mean_size": 9.1, "mean_absolute_difference_in_changes_between_members_as_percent_of_their_mean_size": 21.3}}}, {"quantity": "the largest rise on the whole way from the reactants to the products, any desorption included, in eV", "methods_and_checks": ["Plane-wave PAW DFT on slabs in VASP 6.6.1, with no zero-point terms. A learned potential proposed the structures, r²SCAN+rVV10 converged them, and any other method is a single point on those. This sort of step missed our check against measurements. Against 4 measured apparent activation energies, of silanes with silica's OH and of water with Al–CH₃, with zero-point terms added, r²SCAN+rVV10 was off by 0.27 eV on average (31% of their mean size), and too low in 2. On the same structures the error was 0.26 eV (30%) in HSE06-D3(BJ), 0.28 eV (33%) in rev-vdW-DF2, 0.48 eV (56%) in RPBE. Of 5 differences over 0.3 eV between those cases, r²SCAN+rVV10 had the right sign in 3, and was off by 0.45 eV (55%) on average. One reference was measured in supercritical CO₂, and one is our slope through two measured rates. No barrier of a metal precursor, or on a nitride, was checked. As a rough test of energies, one molecule's ligand exchanges in r²SCAN+rVV10 released this share of a whole cycle's measured heat, which includes the film's condensation: 72% for Al₂O₃. These checks, and any counts of repeated searches, are from calculations in our DFT code, another code. On our DFT code's structures for 81 cases, VASP's barriers and energies differed from that code's by a mean 0.016 eV in r²SCAN+rVV10 (1.4% of their mean size), by 0.009 eV or less in HSE06-D3(BJ) and RPBE (under 1%), and by 0.031 eV in rev-vdW-DF2 (3%). In the 38 quickest of 64 cases that were repeated whole, r²SCAN+rVV10's values differed by a median 0.013 eV (1%). But three of those searches ended with another path or site, and had values up to fourfold, or 1.5 eV, apart. RPBE has no dispersion term, so can put a state that dispersion binds, as it does a large adsorbed molecule, far too high. The methods' agreement is therefore also counted without it. A value “on a cluster” is a hybrid's on the slab, corrected to the named method on a cluster that is cut from it, and so isn't independent of that hybrid's."], "members": [{"member": "Cl (monomer)", "note": "Its own record lists a doubt.", "r²SCAN+rVV10": 1.79, "HSE06-D3(BJ)": 1.83, "rev-vdW-DF2": 1.69, "RPBE": 1.51, "ωB97M-V on a cluster": 1.72}, {"member": "NMe₂ (monomer)", "r²SCAN+rVV10": 1.25, "HSE06-D3(BJ)": 1.13, "rev-vdW-DF2": 1.05, "RPBE": 1.1, "ωB97M-V on a cluster": 1.2}], "agreement": {"margin": 0.03, "all methods but RPBE and ωB97M-V on a cluster": {"on_each_member's_sign": {"agree": 2, "disagree": 0}, "on_each_pair's_order": {"agree": 1, "disagree": 0}}, "all methods": {"on_each_member's_sign": {"agree": 2, "disagree": 0}, "on_each_pair's_order": {"agree": 1, "disagree": 0}}, "HSE06-D3(BJ) against r²SCAN+rVV10": {"on_each_member's_sign": {"agree": 2, "disagree": 0}, "on_each_pair's_order": {"agree": 1, "disagree": 0}, "mean_difference": -0.04, "mean_absolute_difference_as_percent_of_the_mean_size": 5.3, "mean_absolute_difference_in_changes_between_members_as_percent_of_their_mean_size": 29.6}, "rev-vdW-DF2 against r²SCAN+rVV10": {"on_each_member's_sign": {"agree": 2, "disagree": 0}, "on_each_pair's_order": {"agree": 1, "disagree": 0}, "mean_difference": -0.15, "mean_absolute_difference_as_percent_of_the_mean_size": 9.9, "mean_absolute_difference_in_changes_between_members_as_percent_of_their_mean_size": 18.5}, "RPBE against r²SCAN+rVV10": {"on_each_member's_sign": {"agree": 2, "disagree": 0}, "on_each_pair's_order": {"agree": 1, "disagree": 0}, "mean_difference": -0.215, "mean_absolute_difference_as_percent_of_the_mean_size": 14.1, "mean_absolute_difference_in_changes_between_members_as_percent_of_their_mean_size": 24.1}, "ωB97M-V on a cluster against r²SCAN+rVV10": {"on_each_member's_sign": {"agree": 2, "disagree": 0}, "on_each_pair's_order": {"agree": 1, "disagree": 0}, "mean_difference": -0.06, "mean_absolute_difference_as_percent_of_the_mean_size": 3.9, "mean_absolute_difference_in_changes_between_members_as_percent_of_their_mean_size": 3.7}}}, {"quantity": "the saddle's energy from the gas, in eV", "methods_and_checks": ["Plane-wave PAW DFT on slabs in VASP 6.6.1, with no zero-point terms. A learned potential proposed the structures, r²SCAN+rVV10 converged them, and any other method is a single point on those. This sort of step missed our check against measurements. Against 4 measured apparent activation energies, of silanes with silica's OH and of water with Al–CH₃, with zero-point terms added, r²SCAN+rVV10 was off by 0.27 eV on average (31% of their mean size), and too low in 2. On the same structures the error was 0.26 eV (30%) in HSE06-D3(BJ), 0.28 eV (33%) in rev-vdW-DF2, 0.48 eV (56%) in RPBE. Of 5 differences over 0.3 eV between those cases, r²SCAN+rVV10 had the right sign in 3, and was off by 0.45 eV (55%) on average. One reference was measured in supercritical CO₂, and one is our slope through two measured rates. No barrier of a metal precursor, or on a nitride, was checked. As a rough test of energies, one molecule's ligand exchanges in r²SCAN+rVV10 released this share of a whole cycle's measured heat, which includes the film's condensation: 72% for Al₂O₃. These checks, and any counts of repeated searches, are from calculations in our DFT code, another code. On our DFT code's structures for 81 cases, VASP's barriers and energies differed from that code's by a mean 0.016 eV in r²SCAN+rVV10 (1.4% of their mean size), by 0.009 eV or less in HSE06-D3(BJ) and RPBE (under 1%), and by 0.031 eV in rev-vdW-DF2 (3%). In the 38 quickest of 64 cases that were repeated whole, r²SCAN+rVV10's values differed by a median 0.013 eV (1%). But three of those searches ended with another path or site, and had values up to fourfold, or 1.5 eV, apart. RPBE has no dispersion term, so can put a state that dispersion binds, as it does a large adsorbed molecule, far too high. The methods' agreement is therefore also counted without it. A value “on a cluster” is a hybrid's on the slab, corrected to the named method on a cluster that is cut from it, and so isn't independent of that hybrid's."], "members": [{"member": "Cl (monomer)", "note": "Its own record lists a doubt. Its saddle is very loose, or another motion's.", "r²SCAN+rVV10": -0.6, "HSE06-D3(BJ)": -0.69, "rev-vdW-DF2": -0.46, "RPBE": 0.48, "ωB97M-V on a cluster": -0.67}, {"member": "NMe₂ (monomer)", "r²SCAN+rVV10": -0.63, "HSE06-D3(BJ)": -0.62, "rev-vdW-DF2": -0.45, "RPBE": 1.1, "ωB97M-V on a cluster": -0.48}], "agreement": {"margin": 0.03, "all methods but RPBE and ωB97M-V on a cluster": {"on_each_member's_sign": {"agree": 2, "disagree": 0}, "on_each_pair's_order": {"agree": 0, "disagree": 0, "too_close_to_tell": 1}}, "all methods": {"on_each_member's_sign": {"agree": 0, "disagree": 2}, "on_each_pair's_order": {"agree": 0, "disagree": 0, "too_close_to_tell": 1}}, "HSE06-D3(BJ) against r²SCAN+rVV10": {"on_each_member's_sign": {"agree": 2, "disagree": 0}, "on_each_pair's_order": {"agree": 0, "disagree": 0, "too_close_to_tell": 1}, "mean_difference": -0.04, "mean_absolute_difference_as_percent_of_the_mean_size": 8.1, "mean_absolute_difference_in_changes_between_members_as_percent_of_their_mean_size": 333.3}, "rev-vdW-DF2 against r²SCAN+rVV10": {"on_each_member's_sign": {"agree": 2, "disagree": 0}, "on_each_pair's_order": {"agree": 0, "disagree": 0, "too_close_to_tell": 1}, "mean_difference": 0.16, "mean_absolute_difference_as_percent_of_the_mean_size": 26.0, "mean_absolute_difference_in_changes_between_members_as_percent_of_their_mean_size": 133.3}, "RPBE against r²SCAN+rVV10": {"on_each_member's_sign": {"agree": 0, "disagree": 2}, "on_each_pair's_order": {"agree": 0, "disagree": 0, "too_close_to_tell": 1}, "mean_difference": 1.41, "mean_absolute_difference_as_percent_of_the_mean_size": 228.5, "mean_absolute_difference_in_changes_between_members_as_percent_of_their_mean_size": 2166.7}, "ωB97M-V on a cluster against r²SCAN+rVV10": {"on_each_member's_sign": {"agree": 2, "disagree": 0}, "on_each_pair's_order": {"agree": 0, "disagree": 0, "too_close_to_tell": 1}, "mean_difference": 0.04, "mean_absolute_difference_as_percent_of_the_mean_size": 17.9, "mean_absolute_difference_in_changes_between_members_as_percent_of_their_mean_size": 733.3}}}, {"quantity": "the adsorption energy, in eV", "methods_and_checks": ["Plane-wave PAW DFT on slabs in VASP 6.6.1, with no zero-point terms. A learned potential proposed the structures, r²SCAN+rVV10 converged them, and any other method is a single point on those. This sort of step missed our check against measurements. Against 4 measured apparent activation energies, of silanes with silica's OH and of water with Al–CH₃, with zero-point terms added, r²SCAN+rVV10 was off by 0.27 eV on average (31% of their mean size), and too low in 2. On the same structures the error was 0.26 eV (30%) in HSE06-D3(BJ), 0.28 eV (33%) in rev-vdW-DF2, 0.48 eV (56%) in RPBE. Of 5 differences over 0.3 eV between those cases, r²SCAN+rVV10 had the right sign in 3, and was off by 0.45 eV (55%) on average. One reference was measured in supercritical CO₂, and one is our slope through two measured rates. No barrier of a metal precursor, or on a nitride, was checked. As a rough test of energies, one molecule's ligand exchanges in r²SCAN+rVV10 released this share of a whole cycle's measured heat, which includes the film's condensation: 72% for Al₂O₃. These checks, and any counts of repeated searches, are from calculations in our DFT code, another code. On our DFT code's structures for 81 cases, VASP's barriers and energies differed from that code's by a mean 0.016 eV in r²SCAN+rVV10 (1.4% of their mean size), by 0.009 eV or less in HSE06-D3(BJ) and RPBE (under 1%), and by 0.031 eV in rev-vdW-DF2 (3%). In the 38 quickest of 64 cases that were repeated whole, r²SCAN+rVV10's values differed by a median 0.013 eV (1%). But three of those searches ended with another path or site, and had values up to fourfold, or 1.5 eV, apart. RPBE has no dispersion term, so can put a state that dispersion binds, as it does a large adsorbed molecule, far too high. The methods' agreement is therefore also counted without it. A value “on a cluster” is a hybrid's on the slab, corrected to the named method on a cluster that is cut from it, and so isn't independent of that hybrid's."], "members": [{"member": "Cl (monomer)", "note": "Its own record lists a doubt.", "r²SCAN+rVV10": -2.09, "HSE06-D3(BJ)": -2.22, "rev-vdW-DF2": -1.89, "RPBE": -1.03, "ωB97M-V on a cluster": -2.12}, {"member": "NMe₂ (monomer)", "r²SCAN+rVV10": -1.23, "HSE06-D3(BJ)": -1.22, "rev-vdW-DF2": -0.99, "RPBE": 0.49, "ωB97M-V on a cluster": -1.24}], "agreement": {"margin": 0.03, "all methods but RPBE and ωB97M-V on a cluster": {"on_each_member's_sign": {"agree": 2, "disagree": 0}, "on_each_pair's_order": {"agree": 1, "disagree": 0}}, "all methods": {"on_each_member's_sign": {"agree": 1, "disagree": 1}, "on_each_pair's_order": {"agree": 1, "disagree": 0}}, "HSE06-D3(BJ) against r²SCAN+rVV10": {"on_each_member's_sign": {"agree": 2, "disagree": 0}, "on_each_pair's_order": {"agree": 1, "disagree": 0}, "mean_difference": -0.06, "mean_absolute_difference_as_percent_of_the_mean_size": 4.2, "mean_absolute_difference_in_changes_between_members_as_percent_of_their_mean_size": 16.3}, "rev-vdW-DF2 against r²SCAN+rVV10": {"on_each_member's_sign": {"agree": 2, "disagree": 0}, "on_each_pair's_order": {"agree": 1, "disagree": 0}, "mean_difference": 0.22, "mean_absolute_difference_as_percent_of_the_mean_size": 13.3, "mean_absolute_difference_in_changes_between_members_as_percent_of_their_mean_size": 4.7}, "RPBE against r²SCAN+rVV10": {"on_each_member's_sign": {"agree": 1, "disagree": 1}, "on_each_pair's_order": {"agree": 1, "disagree": 0}, "mean_difference": 1.39, "mean_absolute_difference_as_percent_of_the_mean_size": 83.7, "mean_absolute_difference_in_changes_between_members_as_percent_of_their_mean_size": 76.7}, "ωB97M-V on a cluster against r²SCAN+rVV10": {"on_each_member's_sign": {"agree": 2, "disagree": 0}, "on_each_pair's_order": {"agree": 1, "disagree": 0}, "mean_difference": -0.02, "mean_absolute_difference_as_percent_of_the_mean_size": 1.2, "mean_absolute_difference_in_changes_between_members_as_percent_of_their_mean_size": 2.3}}}, {"quantity": "the reaction energy, in eV", "methods_and_checks": ["Plane-wave PAW DFT on slabs in VASP 6.6.1, with no zero-point terms. A learned potential proposed the structures, r²SCAN+rVV10 converged them, and any other method is a single point on those. This sort of step missed our check against measurements. Against 4 measured apparent activation energies, of silanes with silica's OH and of water with Al–CH₃, with zero-point terms added, r²SCAN+rVV10 was off by 0.27 eV on average (31% of their mean size), and too low in 2. On the same structures the error was 0.26 eV (30%) in HSE06-D3(BJ), 0.28 eV (33%) in rev-vdW-DF2, 0.48 eV (56%) in RPBE. Of 5 differences over 0.3 eV between those cases, r²SCAN+rVV10 had the right sign in 3, and was off by 0.45 eV (55%) on average. One reference was measured in supercritical CO₂, and one is our slope through two measured rates. No barrier of a metal precursor, or on a nitride, was checked. As a rough test of energies, one molecule's ligand exchanges in r²SCAN+rVV10 released this share of a whole cycle's measured heat, which includes the film's condensation: 72% for Al₂O₃. These checks, and any counts of repeated searches, are from calculations in our DFT code, another code. On our DFT code's structures for 81 cases, VASP's barriers and energies differed from that code's by a mean 0.016 eV in r²SCAN+rVV10 (1.4% of their mean size), by 0.009 eV or less in HSE06-D3(BJ) and RPBE (under 1%), and by 0.031 eV in rev-vdW-DF2 (3%). In the 38 quickest of 64 cases that were repeated whole, r²SCAN+rVV10's values differed by a median 0.013 eV (1%). But three of those searches ended with another path or site, and had values up to fourfold, or 1.5 eV, apart. RPBE has no dispersion term, so can put a state that dispersion binds, as it does a large adsorbed molecule, far too high. The methods' agreement is therefore also counted without it. A value “on a cluster” is a hybrid's on the slab, corrected to the named method on a cluster that is cut from it, and so isn't independent of that hybrid's."], "members": [{"member": "Cl (monomer)", "note": "Its own record lists a doubt. In RPBE another of its products lies lower.", "r²SCAN+rVV10": -0.55, "HSE06-D3(BJ)": -0.65, "rev-vdW-DF2": -0.38, "RPBE": 0.59}, {"member": "NMe₂ (monomer)", "note": "In RPBE another of its products lies lower.", "r²SCAN+rVV10": -0.84, "HSE06-D3(BJ)": -0.89, "rev-vdW-DF2": -0.66, "RPBE": 0.28}], "agreement": {"margin": 0.03, "all methods but RPBE": {"on_each_member's_sign": {"agree": 2, "disagree": 0}, "on_each_pair's_order": {"agree": 1, "disagree": 0}}, "all methods": {"on_each_member's_sign": {"agree": 0, "disagree": 2}, "on_each_pair's_order": {"agree": 1, "disagree": 0}}, "HSE06-D3(BJ) against r²SCAN+rVV10": {"on_each_member's_sign": {"agree": 2, "disagree": 0}, "on_each_pair's_order": {"agree": 1, "disagree": 0}, "mean_difference": -0.075, "mean_absolute_difference_as_percent_of_the_mean_size": 10.8, "mean_absolute_difference_in_changes_between_members_as_percent_of_their_mean_size": 17.2}, "rev-vdW-DF2 against r²SCAN+rVV10": {"on_each_member's_sign": {"agree": 2, "disagree": 0}, "on_each_pair's_order": {"agree": 1, "disagree": 0}, "mean_difference": 0.175, "mean_absolute_difference_as_percent_of_the_mean_size": 25.2, "mean_absolute_difference_in_changes_between_members_as_percent_of_their_mean_size": 3.4}, "RPBE against r²SCAN+rVV10": {"on_each_member's_sign": {"agree": 0, "disagree": 2}, "on_each_pair's_order": {"agree": 1, "disagree": 0}, "mean_difference": 1.13, "mean_absolute_difference_as_percent_of_the_mean_size": 162.6, "mean_absolute_difference_in_changes_between_members_as_percent_of_their_mean_size": 6.9}}}]}